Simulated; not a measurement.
{"formula": "In2SbSe", "space_group": "P4/mmm", "property": "relaxed structure and formation energy", "method": {"name": "r²SCAN+rVV10", "program": "dft", "known_error": "On compounds with a large volume per atom in our tests, it missed measured formation enthalpies by 0.06 eV per atom and volumes by 1.7% on average. Its competing phases and elements may have used any of our builds. Put on one zero, their energies agreed within 0.13 meV per atom in nine of ten, but about one magnetic run in fifty ended in another state."}, "notes": ["A learned potential took the relaxation's first steps, and DFT finished it. No distortion of lower symmetry was looked for, except any that an order of spins or orbitals brings, so the crystal may be unstable against one.", "The values with spin–orbit coupling rest on a further run, with no atom moved. All the others leave it out.", "The hull is built from a list of measured and predicted phases of these elements, in the same method. Most of those were relaxed by a learned potential and then loosely by DFT, which in a few left the potential's cell as it was.", "The states at the Fermi level are averaged over about 0.1 eV.", "A label such as In1 counts that element's sites, in the structure's order.", "The formation energy is relative to fcc In, rhombohedral Sb and trigonal Se.", "Our list of phases has no other structure of this formula, so none was compared."], "structure": {"cell": {"a": 4.209, "c": 5.886}, "sites": [["In", "1a", 0, 0, 0], ["In", "1d", 0.5, 0.5, 0.5], ["Sb", "1b", 0, 0, 0.5], ["Se", "1c", 0.5, 0.5, 0]], "relaxed_in": "r²SCAN+rVV10", "before_relaxation": {"source": "a calculated one from the Alexandria database", "space_group": "P4/mmm", "cell": {"a": 4.245, "c": 6.051}, "sites": [["In", "1a", 0, 0, 0], ["In", "1d", 0.5, 0.5, 0.5], ["Sb", "1b", 0, 0, 0.5], ["Se", "1c", 0.5, 0.5, 0]]}}, "values": {"formation_energy_eV_per_atom": -0.363, "energy_above_hull_meV_per_atom": 65, "cohesive_energy_eV_per_atom": 3.06, "band_gap_eV": 0.0, "states_at_fermi_level_per_eV_per_atom": 0.29, "unenhanced_sommerfeld_coefficient_mJ_per_K2_per_mol_of_atoms": 0.69, "density_g_per_cm3": 6.85, "volume_Å3_per_atom": 26.07, "magnetic_order": "none", "formation_energy_with_spin_orbit_eV_per_atom": -0.362, "band_gap_with_spin_orbit_eV": 0.0, "states_at_fermi_level_with_spin_orbit_per_eV_per_atom": 0.3, "dimensions_of_bonding": 3, "is_polar": false, "nearest_neighbours_Å": {"In–Sb": 2.94, "In–Se": 2.94}, "neighbours": {"In1": "2 Sb at 2.94 Å and 4 Se at 2.98 Å", "In2": "2 Se at 2.94 Å and 4 Sb at 2.98 Å", "Sb": "6 In (2 at 2.94 and 4 at 2.98 Å) [octahedron]", "Se": "6 In (2 at 2.94 and 4 at 2.98 Å) [SeIn₆ octahedron]"}, "lowest_mixture_of_other_formulas": [{"formula": "InSb", "space_group": "F-43m", "share_of_atoms": 0.5, "formation_energy_eV_per_atom": -0.201, "structure_is_from": "the Materials Project"}, {"formula": "InSe", "space_group": "R3m", "share_of_atoms": 0.5, "formation_energy_eV_per_atom": -0.654, "structure_is_from": "the Materials Project"}], "energy_above_that_mixture_meV_per_atom": 65}, "notes_on_the_results": {"notes": ["Through its 4 Se, In1 shares edges with 4 In, and corners with 12 In (In–Se–In 90 to 180°). Through its 2 Se, In2 shares corners with 10 In (In–Se–In 90 to 180°). That count leaves out Sb.", "No moments survive from a start with parallel spins."]}, "run_times": {"relaxation_and_ground_state": ["The learned potential PET-MAD, first guess at the structure, which DFT may not use (4 atoms): 17 s on 4 vCPUs (AMD EPYC).", "r²SCAN+rVV10 single point, 3 runs (4 atoms): from 4 s (294 k-points, spin-polarised, light settings) to 9 s (294 k-points, light settings) on 4 vCPUs, summing to 19 s.", "r²SCAN+rVV10 relaxation, 2 runs (4 atoms, 4 steps): 5 s (392 k-points) and 33 s (1,936 k-points) on 4 vCPUs.", "r²SCAN+rVV10 single point with band energies (4 atoms, 490 k-points, bands at 207 k-points): 6 s on 4 vCPUs (AMD EPYC 9R45).", "r²SCAN+rVV10 single point with density of states (4 atoms, 1,372 k-points): 20 s on 4 vCPUs (Intel Xeon Platinum 8488C).", "r²SCAN+rVV10+SOC single point with density of states (4 atoms, 1,372 k-points): 47 s on 4 vCPUs (Intel Xeon Platinum 8259CL).", "Together these used 9.8 vCPU-minutes."]}}